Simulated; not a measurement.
{"formula": "Cs3Na3CdCl8", "space_group": "R-3m", "property": "relaxed structure and formation energy", "method": {"name": "r²SCAN+rVV10", "program": "dft"}, "notes": ["A learned potential took the relaxation's first steps, and DFT finished it. No distortion of lower symmetry was looked for, except any that an order of spins or orbitals brings, so the crystal may be unstable against one.", "The hull is built from a list of measured and predicted phases of these elements, in the same method. Most of those were relaxed by a learned potential and then loosely by DFT, which in a few left the potential's cell as it was.", "A label such as Cl1 counts that element's sites, in the structure's order.", "The formation energy is relative to bcc Cs, bcc Na, hcp Cd and Cl₂ molecules.", "Our list of phases has no other structure of this formula, so none was compared.", "The gap of a halide in r²SCAN+rVV10 is typically 25 to 35% too narrow, by our tests."], "structure": {"cell": {"a": 8.229, "c": 23.535}, "sites": [["Cs", "9d", 0.5, 0, 0.5], ["Na", "9e", 0.5, 0, 0], ["Cd", "3a", 0, 0, 0], ["Cl", "6c", 0, 0, 0.2692], ["Cl", "18h", 0.1571, 0.8429, 0.0616]], "relaxed_in": "r²SCAN+rVV10", "before_relaxation": {"source": "a calculated one from the Alexandria database", "space_group": "R-3m", "cell": {"a": 8.523, "c": 23.609}, "sites": [["Cs", "9d", 0.5, 0, 0.5], ["Na", "9e", 0.5, 0, 0], ["Cd", "3a", 0, 0, 0], ["Cl", "6c", 0, 0, 0.268], ["Cl", "18h", 0.1545, 0.8455, 0.0615]]}}, "values": {"formation_energy_eV_per_atom": -2.038, "energy_above_hull_meV_per_atom": 69, "cohesive_energy_eV_per_atom": 3.21, "band_gap_eV": 4.54, "gap_is_direct": false, "least_direct_gap_eV": 4.59, "density_g_per_cm3": 3.12, "volume_Å3_per_atom": 30.67, "magnetic_order": "none", "dimensions_of_bonding": 3, "is_polar": false, "nearest_neighbours_Å": {"Cd–Cl": 2.67, "Na–Cl": 2.81, "Cs–Cl": 3.38}, "neighbours": {"Cs": "6 Cl (4 at 3.38 and 2 at 3.39 Å)", "Na": "6 Cl (2 at 2.81 and 4 at 2.84 Å) [NaCl₆ octahedron, angles 80 to 100°]", "Cd": "6 Cl at 2.67 Å [CdCl₆ octahedron, angles 87 to 93°]", "Cl1": "3 Na at 2.81 Å and 3 Cs at 3.39 Å", "Cl2": "1 Cd at 2.67 Å, 2 Na at 2.84 Å and 2 Cs at 3.38 Å"}, "lowest_mixture_of_other_formulas": [{"formula": "Cs2CdCl4", "space_group": "I4/mmm", "share_of_atoms": 0.467, "formation_energy_eV_per_atom": -2.007}, {"formula": "NaCl", "space_group": "Fm-3m", "share_of_atoms": 0.4, "formation_energy_eV_per_atom": -2.147, "structure_is_from": "the Materials Project"}, {"formula": "CsCl", "space_group": "Pm-3m", "share_of_atoms": 0.133, "formation_energy_eV_per_atom": -2.341, "structure_is_from": "the Materials Project"}], "energy_above_that_mixture_meV_per_atom": 69}, "notes_on_the_results": {"notes": ["Through its 6 Cl, Na shares edges with 4 Na and 2 Cd. Through its 6 Cl, Cd shares edges with 6 Na. That count leaves out Cs.", "No moments survive from a start with parallel spins.", "The band gap is indirect, from the zone-boundary point k = (0, 0.5, 1) to Γ. The least direct gap lies at Γ. Here k is in the reciprocal axes of the conventional cell."], "on_the_method": {"known_error": "On compounds with a large volume per atom in our tests, it missed measured formation enthalpies by 0.06 eV per atom and volumes by 1.7% on average. Its competing phases and elements may have used any of our builds. Put on one zero, their energies agreed within 0.13 meV per atom in nine of ten, but about one magnetic run in fifty ended in another state."}}, "run_times": {"relaxation_and_ground_state": ["The learned potential PET-MAD, first guess at the structure, which DFT may not use (15 atoms): 9 s on 4 vCPUs (AMD EPYC).", "r²SCAN+rVV10 single point, 2 runs (15 atoms): 18 s (25 k-points, spin-polarised) and 20 s (108 k-points) on 4 vCPUs (Intel Xeon).", "r²SCAN+rVV10 relaxation (15 atoms, 25 k-points, 5 steps): 9 s on 16 vCPUs (Intel Xeon).", "r²SCAN+rVV10 single point with band energies, 2 runs (15 atoms, 25 k-points): 6 s (bands at 19 k-points) and 8 s (bands at 35 k-points) on 16 vCPUs (Intel Xeon).", "Together these used 9.3 vCPU-minutes."]}}